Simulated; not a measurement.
{"formula": "Pu2PCl2", "space_group": "R-3m", "property": "magnetic ground state among collinear orders", "method": {"name": "r²SCAN+rVV10", "program": "dft", "known_error": "On compounds of Ce, Yb and the actinides in our tests, it told rightly whether a magnet has a net moment or is an antiferromagnet in 29 of 41, and gave moments to 30 of 43 that have no magnetic order."}, "notes": ["The moments are spins alone, and a site's is that within a sphere whose radius is about 0.4 of its atom's shortest bond.", "The values with spin–orbit coupling rest on a further run, with no atom moved and the spins started along c. All the others leave it out. A small change in an actinide's spin doesn't show that the coupling matters little.", "A partly filled 5f shell has several states in r²SCAN, and a calculation can end in one that is up to 0.1 eV per atom above the lowest, with another gap and another ranking of the magnetic orders. In our tests, r²SCAN's volumes for metals with moments on plutonium ran from 6% too small to 10% too large.", "The moments on plutonium are the spins alone, without the orbital moment, which opposes the spin and is usually as large or larger. The real moments on plutonium, and their order, may be quite different, and in many such metals they vanish. With five 5f electrons plutonium's real moment is about 1 μB at most, and with six it is zero, so a larger spin here doesn't mean a larger real moment.", "The fillings of the 5f orbitals in these states weren't compared, so some of the difference between them may not be a coupling of the spins.", "DFT can miss strong correlation in the 5f bands of plutonium, so the real states at the Fermi level may be quite different.", "Without a U, r²SCAN+rVV10 can turn an insulating oxide or halide with moments into a metal.", "r²SCAN+rVV10 can give a metal moments that are too large, or that the real one lacks, and can choose the wrong order."], "caution": "Some of these results are doubtful; see the notes after them.", "values": {"magnetic_order": "antiferromagnetic", "kind_of_order_is_decided_in_this_method": true, "net_moment_μB_per_formula_unit": 0.0, "site_moments_μB": {"Pu": [4.87, -4.87], "P": [0.05, -0.05]}, "with_spin_orbit": {"sizes_of_spin_moments_μB": {"Pu": 4.66}}, "without_it_on_the_same_k_points": {"sizes_of_spin_moments_μB": {"Pu": 4.87}}, "list_of_orders": [{"order": "the ground state's order (spins opposed in 1/3 of the Pu–Pu pairs at 3.97 Å, 2/3 at 5.70 Å and all at 6.01 Å)", "energy_meV_per_magnetic_atom": -85}, {"order": "spins opposed in 2/3 of the Pu–Pu pairs at 3.97 Å, 1/3 at 5.70 Å and all at 6.01 Å", "energy_meV_per_magnetic_atom": -74}, {"order": "spins opposed in 1/3 of the Pu–Pu pairs at 3.97 Å, all at 5.70 Å and none at 6.01 Å", "energy_meV_per_magnetic_atom": -68}, {"order": "spins opposed in 1/3 of the Pu–Pu pairs at 3.97 Å, all at 5.70 Å and all at 6.01 Å", "energy_meV_per_magnetic_atom": -68}, {"order": "spins opposed in all of the Pu–Pu pairs at 3.97 Å, all at 5.70 Å and none at 6.01 Å", "energy_meV_per_magnetic_atom": -53}, {"order": "parallel spins", "energy_meV_per_magnetic_atom": 0}]}, "structure": {"cell": {"a": 4.072, "c": 27.624}, "sites": [["Pu", "6c", 0, 0, 0.3908], ["P", "3a", 0, 0, 0], ["Cl", "6c", 0, 0, 0.2176]], "relaxed_in": "r²SCAN+rVV10", "starting_structure": "a calculated one from the Alexandria database"}, "ground_state": {"method": "r²SCAN+rVV10", "program": "dft", "energy_above_hull_meV_per_atom": 45}, "notes_on_the_results": {"notes": ["By their coarse meshes of k-points, the list's energies can be several meV off.", "Spins are opposed in 1/3 of the Pu–Pu pairs at 3.95 Å and in 2/3 at 4.07 Å.", "This is the lowest state found from 15 collinear starts. The list's distances and energies, per Pu, are from rougher runs with fewer k-points, on the structure relaxed from parallel spins. With the two compared states relaxed and with the full k-points, this state lies 89 meV per Pu below parallel spins. The list leaves out further states, from −57 up.", "In its magnetic order, a distortion strains the crystal by up to 0.9% and shifts atoms by up to 0.03 Å, which is averaged out in the structure that is given.", "Spin–orbit coupling takes the ground state's density of states at the Fermi level from 0.53 to 0.67 per eV per atom."]}}